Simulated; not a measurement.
{"formula": "La2YAu3", "space_group": "Cmmm", "property": "orbital make-up of the electronic states", "method": {"name": "r²SCAN, with Löwdin's projections of the states", "program": "our DFT code", "known_error": "In our tests on 61 crystals, our DFT code and VASP agreed within 0.05 eV on a centre and 1 point on a share nine times in ten, but another choice of orbitals often changes a share by 10 to 60% of itself, and typically moves a centre by 0.1 eV, or by 0.3 for an early metal's d and 0.7 for a metal's p."}, "notes": ["Our DFT code projects the states on free atoms' orbitals, made orthogonal by Löwdin's method, and our own script averages over energy, so counts and shares are approximate.", "A shell's centre is the mean energy of the middle 80% of its filled states, over all its element's atoms, and its marks are the means around their 10% and 90% points. Its count includes its share of the bonds, so a formally empty shell has one too.", "Energies are from the Fermi level, and states are counted down to −12 eV, or −17 for La 5d and Y 4d. A shell may have gaps between its marks, so its centre is a mean and needn't be a level. Weight in a distant band can pull a mark far out, and the centre too.", "Densities of states are of both spins, and are converged to about 5%, except beside narrow peaks and in dips. Those at the Fermi level are averaged over about 0.1 eV, so beside a steep edge they take in its tail.", "The rest of the states lies in shells that aren't named, such as most elements' outer s, or in no orbital, as between the atoms. Most metals' empty p shells aren't projected on, so their neighbours' counts and shares take in part of that weight.", "The d shells of La and Y are wide enough to take in part of the neighbours' states, so their weight in the filled states and at the Fermi level can be too high.", "The f shell of La is empty in the free atom, so its count is mixed in from other states, and its weight in the filled states and at the Fermi level depends much on the projection.", "These states are calculated without spin–orbit coupling, which would split Au 5d."], "values": {"filled_shells": {"La 5d": {"electrons_per_atom": 2.3, "centre_eV": -2.41, "lower_mark_eV": -5.5, "upper_mark_eV": -0.3}, "La 4f": {"electrons_per_atom": 0.2, "centre_eV": -2.04, "lower_mark_eV": -5.2, "upper_mark_eV": -0.2}, "Y 4d": {"electrons_per_atom": 2.0, "centre_eV": -2.61, "lower_mark_eV": -5.5, "upper_mark_eV": -0.3}, "Au 5d": {"electrons_per_atom": 9.6, "centre_eV": -4.95, "lower_mark_eV": -5.5, "upper_mark_eV": -4.1}}, "states_at_the_fermi_level_per_eV_per_atom": 0.73, "mean_states_per_eV_per_atom_in_ranges_from_the_fermi_level": {"−1.5 to 0 eV": 0.59, "−0.3 to 0 eV": 0.66, "0 to 0.3 eV": 0.86, "0 to 1.5 eV": 1.13}, "shares_at_the_fermi_level_percent": {"La 5d": 47, "Y 4d": 16, "Au 5d": 7, "La 4f": 6, "the rest": 25}, "states_at_the_fermi_level_per_eV_per_atom_of_its_element": {"La 5d": 1.02, "La 4f": 0.14, "Y 4d": 0.7, "Au 5d": 0.095}}, "structure": {"cell": {"a": 5.135, "b": 15.968, "c": 3.728}, "sites": [["La", "4i", 0, 0.3309, 0], ["Y", "2a", 0, 0, 0], ["Au", "2c", 0.5, 0, 0.5], ["Au", "4j", 0, 0.1496, 0.5]], "relaxed_in": "r²SCAN", "starting_structure": "a calculated one from the Alexandria database"}, "ground_state": {"method": "r²SCAN", "program": "our DFT code", "energy_above_hull_meV_per_atom": 64, "magnetic_order": "none"}, "notes_on_the_results": {"notes": ["Within 1.5 eV of the Fermi level the density of states, per eV and atom and averaged over about 0.1 eV, is highest (2.10) at the upper end of that range. Within 1.5 eV of the Fermi level it is lowest (0.27) at the lower end of that range."]}, "run_times": {"this_property": ["Our DFT code, r²SCAN single point with density of states (6 atoms, 490 k-points, 3,528-point k-mesh for the density of states): 30 s on 16 vCPUs (AMD EPYC)."]}}